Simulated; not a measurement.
{"formula": "Dy2O3", "space_group": "Ia-3", "property": "refractive index and optical absorption", "method": {"name": "r²SCAN by independent particles, moved to HSE06's gap, without excitons, local fields, phonons or spin–orbit coupling", "program": "our DFT code"}, "notes": ["The 4f electrons of Dy are held in the core, so every transition from or to them is missing, and the real crystal can absorb light below these onsets.", "The remaining notes are on the crystal's structure and ground state.", "Dy is calculated as trivalent, with its 4f electrons held in the core, so their moment and levels are left out. Its PAW file is pslibrary's, regenerated with an added f projector that was set by agreement with VASP.", "The gap in r²SCAN is usually too narrow, but the 4f levels that are left out, above all Pr's and Tb's, can really lie inside a wide gap, and make the real one narrower still."], "caution": "The crystal's structure or ground state is in some doubt; see the notes after the results.", "structure": {"cell": {"a": 10.598}, "sites": [["Dy", "8a", 0, 0, 0], ["Dy", "24d", 0.2825, 0, 0.25], ["O", "48e", 0.0986, 0.141, 0.6295]], "relaxed_in": "r²SCAN", "starting_structure": "a calculated one from the Materials Project"}, "values": {"refractive_index_at_long_wavelengths": 1.9, "electronic_permittivity": 3.62, "refractive_index_at_589_nm": 1.93, "abbe_number": 45, "onset_of_direct_absorption_at_1_per_μm_eV": 5.53, "onset_above_band_gap_eV": 0.04, "onset_of_direct_absorption_at_10_per_μm_eV": 6.39, "direct_absorption_at_589_nm_per_μm": 0, "efficiency_of_an_ideal_solar_cell_0.5_μm_thick_by_direct_absorption_percent": 0.0}, "measured": ["The measured refractive index is 1.976, for light of 589.3 nm, by a small-prism technique, on a single-crystal fibre (Medenbach et al., Journal of Optics A: Pure and Applied Optics, 2001).", "An index that is measured with visible or near-infrared light lies above its long-wavelength limit, and the more so the nearer the light is to the gap.", "Measured on Dy2O3 (Ia-3): electronic permittivity 3.42 (optical region, evaporated thin film).", "Measured: refractive index 1.9757 (cubic, single crystal, at 589 nm, 298 K).", "Measured: refractive index 1.974 (C, at 589 nm)."], "ground_state": {"method": "r²SCAN", "program": "our DFT code", "energy_above_hull_meV_per_atom": 0, "magnetic_order_without_4f_moments": "none"}, "notes_on_the_results": {"notes": ["Every transition is moved up by 0.99 eV, which makes the least direct gap 5.51 eV, as in HSE06. The band gap in HSE06 is 5.48 eV, and without phonons nothing is absorbed between the two.", "The transition across r²SCAN's least direct gap, at Γ, is allowed: its Kane energy 2|p|²/m is 3.24 eV, as a mean over polarisations. That is summed over the 3 transitions within about 0.03 eV of the lowest.", "Up to 13 eV, the mean ε₂, smoothed, has peaks of 4.7 at 9.0 eV and 5.0 at 11.1 eV.", "The onsets share the error of HSE06's gap. In our tests on crystals other than halides to which it gave 4 to 6 eV, HSE06 missed 14 measured band gaps by 0.4 eV on average, nearly always too narrow, and 28 edges of absorption by as much, either way.", "The remaining notes are on the crystal's structure and ground state.", "Only estimates put some other structures of this formula higher, so one may still be lower. They rest partly on a stored DFT result in VASP's r²SCAN+rVV10, shifted by a fit to the scale of our DFT code's r²SCAN, and partly on a structure that a learned potential relaxed, and DFT didn't."], "on_the_method": {"known_error": "We have no test with 4f electrons held in the core, and in our tests on 54 other crystals with direct gaps over 1.2 eV, it missed the refractive index measured below the gap by 3% on average."}}, "run_times": {"this_property": ["Our DFT code, HSE06 single point with band energies (40 atoms, 2×2×2 k-mesh, bands at 2 k-points): 2.6 min on 16 vCPUs (AMD EPYC).", "Our DFT code, r²SCAN single point with independent-particle optics (40 atoms, 3×3×3 k-mesh, 205 empty bands): 2.0 min on 16 vCPUs (AMD EPYC).", "Our DFT code, r²SCAN single point with independent-particle optics (40 atoms, 3×3×3 k-mesh, 1 k-point for the optics, 158 empty bands): 76 s on 4 vCPUs (Intel Xeon).", "Together these used 79 vCPU-minutes."]}}